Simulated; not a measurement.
{"subject": "Segregation of Ta to the coincidence interface of Ru(0001) with Ti-terminated TiN(111)", "series": ["Guests at the coincidence interface of Ru(0001) with Ti-terminated TiN(111), in which the guest changes", "Ta at the interfaces of Ru (hcp), in which the other material or the faces that meet changes"], "method": "Plane-wave PAW r²SCAN, at a cutoff of 510 eV, with no spin–orbit coupling, zero-point energy or entropy. The periodic cell has 187 sites and one guest for every 1.01 nm² of the interface, 10.8 Å from its images. Its size is fixed, and its second interface, whose atoms are held, is 12.9 Å away across the Ru. The learned potential PET-MAD proposed forms at the interface from 27 starts. r²SCAN relaxed 7 of those forms, mostly the likeliest to be lowest. The perfect crystal, in a cell of 96 sites, was searched likewise. The starts had the guest both on sites and in holes, and an atom that it replaces goes to the perfect crystal. A guest beside a vacancy wasn't tried, and a large one may lie lower there. Nor was it tried on the sites of the TiN or inside that, where it may lie lower. Relaxations ran to 0.015 eV/Å, looser than the program's default, on 4 k-points with a Gaussian smearing of 0.25 eV. Each energy is a single point on 25 k-points, at a smearing of 0.15 eV, with a search for lower electronic states, extrapolated to no smearing. In those the program solves a few k-points and interpolates to the rest, which isn't its default, and the search's trials take a coarser mesh. The other cells' meshes are about as dense. The other methods are such single points on r²SCAN's lowest structures, scaled to their own volume of Ru: PBEsol (480 eV, lengths × 0.9954) and RPBE (480 eV, lengths × 1.0116). Neighbours are an element's atoms up to 1.25 times as far as its nearest. A segregation energy is a form's energy less that of the guest's lowest form in the perfect crystal, so a negative one means that the interface binds it. Whether the guest would dissolve or precipitate isn't tested.", "known_errors": "In our tests on 6 cases at interfaces, twice the area moved the lowest segregation energy by 0.04 eV on average (8% of the mean size, and at most 0.11 eV), and the change in the work of separation by 0.07 eV on average (8% of the mean size, and at most 0.18 eV). Harder searches on other potentials found a form over 0.05 eV lower, in the bulk or at the interface, in none of 20 random cases, and on the faces in 4 of 20. None of those tests had a compound wire or SiO2. ", "lab_check": "Too few measurements could be compared to pass or fail our segregation energies at interfaces. Against the only one, a loosely measured enthalpy at Al's interface with Al₂O₃, r²SCAN bound the guest too weakly, by 57% of the measured size.", "clean_interface": {"method": "r²SCAN", "surface_cells_of_wire_and_partner": [16, 13], "angle_between_their_shortest_lattice_vectors_deg": 13.9, "wire_strain_percent": 0, "partner_principal_strains_percent": [0.3, 0.3], "wire_thickness_A": 12.9, "partner_thickness_A": 9.5, "wire_atoms_in_a_full_layer": 16, "wire_atoms_added_at_the_interface": 0, "wires_outer_layers": [{"atoms": 16, "spacing_from_the_partners_first_layer_A": 2.24}], "pairs_across_the_interface": {"Ru-N": {"shortest_A": 3.45}, "Ru-Ti": {"shortest_A": 2.41, "within_3.67_A": {"pairs_per_nm2": 53.3, "mean_A": 2.99}}}, "work_of_separation_J_m2": 5.19, "work_of_parting_one_layer_within_the_wire_J_m2": 4.95, "found_by": "learned potentials' searches over translations and the number of the wire's atoms, with the lowest forms relaxed in r²SCAN. The orientation and termination were chosen, and the interface was kept sharp."}, "in_the_perfect_crystal": [{"form": "in place of Ru", "r²SCAN": {"site_without_the_guest": {"neighbours": "12 Ru at a mean 2.67 Å", "Voronoi_volume_A3": 13.5}, "guest_to_neighbours_A": {"Ru": [2.68, 2.68, 2.68, 2.68, 2.68, 2.68, 2.74, 2.74, 2.74, 2.74, 2.74, 2.74]}, "guest_Voronoi_volume_A3": 14.0, "largest_move_of_the_host_A": 0.03, "guest_Bader_charge_e": 1.4, "guest_Hirshfeld_moment_muB": 0.0}, "PBEsol": {"guest_Hirshfeld_moment_muB": 0.0}, "RPBE": {"guest_Hirshfeld_moment_muB": 0.0}}], "at_the_interface": [{"form": "in place of Ru, 3.2 Å from the plane", "such_places_per_nm2": 2.96, "r²SCAN": {"site_without_the_guest": {"neighbours": "12 Ru at a mean 2.67 Å", "Voronoi_volume_A3": 13.5}, "guest_to_neighbours_A": {"Ru": [2.61, 2.7, 2.7, 2.7, 2.7, 2.72, 2.72, 2.72, 2.73, 2.73, 2.74, 2.75]}, "guest_Voronoi_volume_A3": 14.1, "largest_move_of_the_host_A": 0.1, "guest_Bader_charge_e": 1.41, "guest_Hirshfeld_moment_muB": 0.0, "segregation_energy_eV": -0.18}, "PBEsol": {"guest_Hirshfeld_moment_muB": 0.0}, "RPBE": {"guest_Hirshfeld_moment_muB": 0.0}}, {"form": "in place of Ru, 3.2 Å from the plane", "such_places_per_nm2": 0.99, "r²SCAN": {"site_without_the_guest": {"neighbours": "12 Ru at a mean 2.67 Å", "Voronoi_volume_A3": 13.5}, "guest_to_neighbours_A": {"Ru": [2.66, 2.66, 2.66, 2.72, 2.72, 2.72, 2.72, 2.72, 2.73, 2.73, 2.73, 2.73]}, "guest_Voronoi_volume_A3": 14.1, "largest_move_of_the_host_A": 0.08, "guest_Bader_charge_e": 1.41, "guest_Hirshfeld_moment_muB": 0.0, "segregation_energy_eV": -0.16}}, {"form": "in place of Ru, 3.2 Å from the plane", "such_places_per_nm2": 2.96, "r²SCAN": {"site_without_the_guest": {"neighbours": "12 Ru at a mean 2.67 Å", "Voronoi_volume_A3": 13.5}, "guest_to_neighbours_A": {"Ru": [2.65, 2.66, 2.7, 2.71, 2.71, 2.71, 2.72, 2.73, 2.73, 2.73, 2.74, 2.74]}, "guest_Voronoi_volume_A3": 14.1, "largest_move_of_the_host_A": 0.1, "guest_Bader_charge_e": 1.41, "guest_Hirshfeld_moment_muB": 0.0, "segregation_energy_eV": -0.15}}, {"form": "in place of Ru, 3.2 Å from the plane", "such_places_per_nm2": 2.96, "r²SCAN": {"site_without_the_guest": {"neighbours": "12 Ru at a mean 2.67 Å", "Voronoi_volume_A3": 13.5}, "guest_to_neighbours_A": {"Ru": [2.65, 2.67, 2.7, 2.71, 2.71, 2.72, 2.72, 2.72, 2.73, 2.74, 2.74, 2.75]}, "guest_Voronoi_volume_A3": 14.1, "largest_move_of_the_host_A": 0.13, "guest_Bader_charge_e": 1.41, "guest_Hirshfeld_moment_muB": 0.0, "segregation_energy_eV": -0.05}}, {"form": "in place of Ru, 3.3 Å from the plane (the tightest site)", "such_places_per_nm2": 2.96, "r²SCAN": {"site_without_the_guest": {"neighbours": "12 Ru at a mean 2.66 Å", "Voronoi_volume_A3": 13.3}, "guest_to_neighbours_A": {"Ru": [2.58, 2.66, 2.67, 2.69, 2.69, 2.7, 2.71, 2.71, 2.74, 2.74, 2.74, 2.74]}, "guest_Voronoi_volume_A3": 13.9, "largest_move_of_the_host_A": 0.15, "guest_Bader_charge_e": 1.4, "guest_Hirshfeld_moment_muB": 0.0, "segregation_energy_eV": 0.03}}, {"form": "in place of Ru, 3.3 Å from the plane", "such_places_per_nm2": 2.96, "r²SCAN": {"site_without_the_guest": {"neighbours": "12 Ru at a mean 2.67 Å", "Voronoi_volume_A3": 13.4}, "guest_to_neighbours_A": {"Ru": [2.61, 2.66, 2.69, 2.69, 2.7, 2.71, 2.71, 2.71, 2.73, 2.73, 2.74, 2.76]}, "guest_Voronoi_volume_A3": 14.0, "largest_move_of_the_host_A": 0.1, "guest_Bader_charge_e": 1.4, "guest_Hirshfeld_moment_muB": 0.0, "segregation_energy_eV": 0.07}}, {"form": "in place of Ru, 1.1 Å from the plane (the roomiest site)", "such_places_per_nm2": 2.96, "r²SCAN": {"site_without_the_guest": {"neighbours": "2 Ti at a mean 2.71 Å, 9 Ru at a mean 2.69 Å and 3 N at a mean 3.95 Å", "Voronoi_volume_A3": 14.3}, "guest_to_neighbours_A": {"Ru": [2.57, 2.65, 2.65, 2.66, 2.73, 2.73, 2.76, 2.79, 2.83], "Ti": [2.74, 2.93, 3.33]}, "guest_Voronoi_volume_A3": 14.9, "largest_move_of_the_host_A": 0.08, "guest_Bader_charge_e": 0.91, "guest_Hirshfeld_moment_muB": 0.0, "segregation_energy_eV": 0.32}}], "lowest_form": {"segregation_energy_eV": {"r²SCAN": -0.18, "PBEsol": -0.19, "RPBE": -0.16}, "agreement": "The methods agree on the sign. In r²SCAN, PBEsol and RPBE the interface binds the guest. They span 0.03 eV, or 16% of the largest."}, "cohesion": {"method": "The cell is parted between its two materials by 13 Å of vacuum, with a dipole correction, and relaxed. The change in the work of separation is the guest's energy on the faces less that in its lowest form at the interface (Rice and Wang's measure), so a positive one strengthens it and a negative one embrittles it. This is ideal brittle parting, with no plasticity, and it matters only as far as the guest gathers there. r²SCAN relaxed 3 of the potential's forms on the faces. The two materials stay joined at the cell's second interface.", "lab_check": "This sort missed its lab check, of the sign of a guest's effect on adhesion. With the guest in the lowest form that counted on either face, r²SCAN (in some cases r²SCAN+rVV10) had the right sign in 12 of 13 cases where it lowers a measured adhesion, and in 6 of 11 where it raises one (3 of 11 before we found values on oxides' faces unsound, and stopped counting them). With the guest kept on the wire's face those were 9 of 13 and 9 of 11. Most of the measurements are loose, and a bare face can be far more reactive than a real one.", "doubts": ["Some of these results are doubtful; see the notes after them."], "with_the_guest_on_the_face_of_the_wire": {"form": "in place of Ru, 2.0 Å beneath the outermost plane of the face of Ru", "r²SCAN": {"site_without_the_guest": {"neighbours": "12 Ru at a mean 2.66 Å", "Voronoi_volume_A3": 13.2}, "guest_to_neighbours_A": {"Ru": [2.59, 2.59, 2.59, 2.72, 2.72, 2.72, 2.73, 2.73, 2.73, 2.73, 2.73, 2.73]}, "guest_Voronoi_volume_A3": 13.8, "largest_move_of_the_host_A": 0.06, "guest_Bader_charge_e": 1.46, "guest_Hirshfeld_moment_muB": 0.0, "change_in_work_function_eV": -0.07, "segregation_energy_eV": -0.54}, "PBEsol": {"guest_Hirshfeld_moment_muB": 0.0}, "RPBE": {"guest_Hirshfeld_moment_muB": 0.0}, "change_in_work_of_separation_eV_per_guest": {"r²SCAN": -0.36, "PBEsol": -0.29, "RPBE": -0.31}, "at_this_coverage": {"r²SCAN": {"J_m2": -0.06, "percent_of_the_clean_work": -1.1}}, "agreement": "The methods agree on the sign. In r²SCAN, PBEsol and RPBE it lowers the work of separation of the interface. They span 0.07 eV, or 19% of the largest."}, "with_the_guest_on_the_face_of_the_other_material": {"form": "added, 2.0 Å beyond the outermost plane of the face of TiN", "r²SCAN": {"guest_to_neighbours_A": {"Ti": [2.61, 2.61, 2.61], "N": [3.6, 3.6, 3.6]}, "largest_move_of_the_host_A": 0.07, "guest_Bader_charge_e": -0.73, "guest_Hirshfeld_moment_muB": 1.81, "change_in_work_function_eV": -0.58, "segregation_energy_eV": 2.81}, "PBEsol": {"guest_Hirshfeld_moment_muB": 1.53}, "RPBE": {"guest_Hirshfeld_moment_muB": 1.69}, "change_in_work_of_separation_eV_per_guest": {"r²SCAN": 2.99, "PBEsol": 3.2, "RPBE": 2.9}, "at_this_coverage": {"r²SCAN": {"J_m2": 0.47, "percent_of_the_clean_work": 9.1}}, "agreement": "The methods agree on the sign. In r²SCAN, PBEsol and RPBE it raises the work of this parting, which isn't the easiest. They span 0.30 eV, or 9% of the largest."}, "notes_on_the_results": {"doubts": ["In r²SCAN, PBEsol and RPBE, on the faces, the cell without the guest is magnetic, and the guest can change its moments.", "The clean Ru parts more easily within itself, so this isn't where the joint would break, and its own atoms may also gain by staying on the other face."]}}, "structure": {"about": "The lowest form at the interface, relaxed in r²SCAN, in Å, from the guest outwards. The interface is normal to z.", "cell": [[10.817, 0.0, 0.0], [-5.409, 9.368, 0.0], [5.409, -3.123, 22.366]], "atoms": "Ta 0.00 0.00 0.00; Ru 1.26 0.83 2.13; Ru 0.03 -1.56 -2.20; Ru -2.70 0.01 -0.05; Ru 0.01 -1.63 2.16; Ru -1.34 0.81 -2.20; Ru -1.34 -2.36 -0.07; Ru 2.72 0.02 -0.07; Ru 1.40 -2.34 -0.04; Ru -1.43 0.88 2.15; Ru 1.39 0.80 -2.21; Ru 1.36 2.38 -0.12; Ru -1.33 2.40 -0.07; Ru -2.67 -1.56 2.08; Ru 2.70 -1.50 2.10; Ru -2.66 -1.53 -2.18; Ru 0.00 3.22 1.99; Ru 2.72 -1.53 -2.18; Ru 0.02 3.15 -2.20; Ti -0.64 -0.20 4.28; Ru 0.02 0.02 -4.33; Ru 2.68 3.10 1.97; Ru -4.05 0.82 2.06; Ru 4.05 0.82 2.09; Ru -4.02 -2.31 -0.09; Ru 1.42 -3.89 2.10; Ru -1.30 -3.88 -2.19; Ru -2.68 3.18 2.07; Ru -4.03 0.81 -2.18; Ru 1.39 -3.87 -2.18; Ru 0.05 -4.66 -0.07; Ru -4.02 2.37 -0.06; Ru 4.07 -2.29 -0.07; Ru -2.68 3.16 -2.19; Ru -1.30 -4.00 2.07; Ru 4.08 0.79 -2.19; Ru 2.74 3.13 -2.21; Ti 2.28 0.55 4.30; Ti 0.17 2.62 4.32; Ti 1.40 -2.32 4.32; Ru -1.32 -2.31 -4.37; Ru -2.68 0.03 -4.37; Ru 1.37 2.36 -4.34; Ru 1.39 -2.32 -4.37; Ru -1.34 2.38 -4.36; Ru 2.74 0.01 -4.37; Ru 2.75 -4.64 -0.07; Ru -5.39 0.04 -0.06; Ti -1.52 -2.99 4.30; Ti -2.77 1.97 4.33; N 1.02 -0.64 5.48; Ti -3.61 -0.85 4.33; N -1.09 1.50 5.49; N -1.94 -1.33 5.49; Ru 4.17 -3.79 2.07; Ru 4.08 -3.86 -2.19; Ru 5.44 -1.53 -2.18; Ru 5.50 -1.50 2.07; N 1.86 2.25 5.44; Ti 4.27 -1.60 4.28; Ru -4.01 -2.30 -4.34; Ru -4.03 2.36 -4.36; Ti 3.15 3.51 4.31; Ru 0.03 4.72 -4.33; Ru 4.10 -2.31 -4.35; N 0.13 -3.50 5.47; Ru -5.40 3.08 2.07; Ru -5.37 3.15 -2.18; Ru 1.38 0.80 -6.45; Ru -1.32 0.83 -6.47; Ru 0.04 -1.52 -6.48; Ti 0.59 -5.16 4.29; N 3.92 0.08 5.49; Ti 0.58 1.04 6.68; N -4.01 0.80 5.51; Ti 5.17 1.29 4.33; N 3.05 -2.83 5.47; Ru -5.37 0.02 -4.36; Ti -0.27 -1.82 6.69; Ru -2.68 4.71 -4.36; Ti -2.34 0.33 6.69; Ti 3.44 -4.51 4.29; Ru -6.74 2.35 -0.09; Ru 5.44 -4.63 -0.12; Ru -2.65 -1.52 -6.47; Ru 0.02 3.16 -6.41; Ru 2.75 -1.54 -6.48; Ti 2.67 -1.13 6.68; N -3.20 3.66 5.49; Ti -1.52 3.20 6.67; Ru -4.02 0.81 -6.50; Ru -2.69 3.16 -6.47; Ti 3.48 1.76 6.67; N -0.67 -0.15 7.93; Ti 1.80 -4.01 6.68; Ru 6.85 -3.89 1.96; Ru 6.80 -3.87 -2.21; Ti -1.10 -4.71 6.67; N 2.24 0.56 7.91; Ru -6.72 2.35 -4.35; N 5.96 -2.07 5.48; Ru -5.37 4.70 -4.36; N 0.15 2.72 7.90; N 1.40 -2.32 7.92; Ti -4.44 2.48 6.68; Ti 6.29 -3.73 4.30; Ru -5.34 -1.54 -6.47; Ru -1.31 5.50 -6.45; N -1.52 -3.03 7.91; Ru 0.04 0.05 -8.61; N -2.77 2.01 7.94; N -6.07 2.97 5.48; Ti 5.57 -0.41 6.68; N -3.59 -0.88 7.94; Ti 4.72 -3.29 6.67; Ru 1.33 2.38 -8.50; Ru -5.39 3.12 -6.47; N 5.12 -5.00 5.44; Ru -1.25 -2.36 -8.60; Ru 2.68 -0.01 -8.60; Ru 1.39 -2.32 -8.60; Ru -2.64 0.07 -8.63; Ru -1.34 2.47 -8.60; N 3.06 3.45 7.90; N 4.31 -1.61 7.92; Ti 0.99 -0.63 9.16; Ru -8.06 4.69 -0.12; Ru -6.71 0.78 -6.47; Ti -1.10 1.53 9.17; Ru -4.03 5.48 -6.48; Ti -1.93 -1.35 9.16; N 0.55 -5.20 7.93; N 5.14 1.28 7.94; Ti 1.82 2.25 9.15; N 3.47 -4.49 7.91; Ru -3.91 -2.35 -8.60; Ru 0.09 4.76 -8.50; Ti 0.13 -3.51 9.16; Ru -4.06 2.36 -8.63; Ru 4.12 -2.33 -8.61; Ti 3.90 0.07 9.16; Ti 3.06 -2.82 9.16; Ti -4.01 0.80 9.20; Ru -5.34 -0.02 -8.63; Ru -2.66 4.78 -8.60; Ru -8.07 4.70 -4.33; N 0.58 1.07 10.35; Ti 7.63 -2.56 6.67; N -0.26 -1.81 10.37; N 8.03 -4.21 5.44; N -2.33 0.37 10.40; Ti 4.72 2.96 9.17; N 2.66 -1.14 10.37; Ru -8.08 3.12 -6.42; Ru -6.72 5.48 -6.45; N 6.39 -3.76 7.90; Ti 1.00 -0.66 -10.86; N -1.52 3.23 10.36; Ti 6.81 -5.44 6.64; Ti -1.10 1.48 -10.82; Ti 2.22 -5.68 9.16; N 3.46 1.75 10.36; Ti -1.96 -1.32 -10.81; Ti 5.97 -2.08 9.17; Ru -5.39 4.69 -8.61; Ru -6.80 2.29 -8.60; Ti 1.91 2.21 -10.84; N 1.78 -4.00 10.37; Ti -4.02 0.80 -10.83; N -4.48 2.48 10.40; Ti 5.14 -4.97 9.15; Ti 3.03 -2.80 -10.86; Ti -0.35 4.34 -10.84; N 5.58 -0.43 10.40; N 4.73 -3.31 10.35; Ti -3.20 3.65 -10.81; Ti -4.89 -2.06 -10.82; Ru -8.05 4.64 -8.50; Ru -9.40 5.50 -6.41; Ti -6.06 3.00 -10.82; Ti -6.88 0.09 -10.81; Ti 8.04 -4.23 9.15; N 7.65 -2.57 10.36; Ti -5.25 5.88 -10.86; N 6.80 -5.44 10.32; Ti -8.20 5.23 -10.84; N 9.68 -4.72 10.35"}, "run_times": ["relaxations with the learned potential PET-MAD, which propose the guest's sites, 3 runs (96 to 187 atoms): 171 to 265 s each on 16 vCPUs (AMD EPYC).", "r²SCAN relaxation, 5 runs (96 to 187 atoms): 80 to 869 s each on 8 vCPUs (AMD EPYC, Intel Xeon).", "r²SCAN single point, with a search for lower electronic states, in the DFT code, 2 runs (96 atoms): 664 to 991 s each on 8 vCPUs (AMD EPYC).", "PBEsol stresses of the perfect crystal, for its lattice, in the DFT code (2 atoms): 13 s on 16 vCPUs (AMD EPYC).", "PBEsol single point, with a search for lower electronic states, in the DFT code, 2 runs (96 atoms): 512 to 578 s each on 8 vCPUs (AMD EPYC).", "RPBE stresses of the perfect crystal, for its lattice, in the DFT code (2 atoms): 13 s on 16 vCPUs (AMD EPYC).", "RPBE single point, with a search for lower electronic states, in the DFT code, 2 runs (96 atoms): 588 to 946 s each on 8 vCPUs (AMD EPYC, Intel Xeon).", "r²SCAN relaxation, 7 runs (187 atoms): 260 to 763 s each on 16 vCPUs (AMD EPYC, Intel Xeon).", "r²SCAN relaxation, 5 runs (187 atoms): 13 to 51 s each on one H200.", "r²SCAN single point, with a search for lower electronic states, in the DFT code, 11 runs (187 atoms): 70 to 123 s each on one H200.", "PBEsol single point, with a search for lower electronic states, in the DFT code, 3 runs (187 atoms): 44 to 73 s each on one H200.", "RPBE single point, with a search for lower electronic states, in the DFT code, 2 runs (187 atoms): 39 to 41 s each on one H200.", "RPBE single point, with a search for lower electronic states, in the DFT code, 3 runs (187 to 188 atoms): 42 to 120 s each on one H100.", "r²SCAN relaxation, in which at least one calculation stopped for want of memory: 1,053 s on 16 vCPUs (Intel Xeon).", "r²SCAN relaxation (188 atoms): 2,187 s on 32 vCPUs (Intel Xeon).", "r²SCAN single point, with a search for lower electronic states, in the DFT code (188 atoms): 5,453 s on 32 vCPUs (Intel Xeon).", "r²SCAN relaxation (188 atoms): 48 s on one H100.", "r²SCAN single point, with a search for lower electronic states, in the DFT code (188 atoms): 197 s on one H100.", "PBEsol single point, with a search for lower electronic states, in the DFT code (187 atoms): 51 s on one H100.", "PBEsol single point, with a search for lower electronic states, in the DFT code (188 atoms): 3,826 s on 32 vCPUs (AMD EPYC 9755)."]}